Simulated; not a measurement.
{"formula": "Na5CoO2S", "space_group": "P4/mmm", "property": "Bader charges", "method": {"name": "r²SCAN, with Bader's analysis of the density", "program": "our DFT code", "known_error": "In our tests on over 100 crystals, our DFT code's and VASP's mean charges of an element differed by 0.01 e in the median, and by about 0.3 e at most, in perchlorates, where our DFT code's match a calculation with all the electrons."}, "notes": ["A Bader charge is not an oxidation state: in a salt it's usually smaller, and in an alloy it also counts how the atoms share the space.", "Our own script averages the atoms' charges, and gives any maximum of the density on a bond between two like atoms of a non-metal or metalloid to those atoms.", "The remaining notes are on the crystal's structure and ground state.", "r²SCAN can choose the wrong magnetic order, or give one to a crystal that really has none.", "r²SCAN puts the magnetic metals Cr, Fe and Co too low in energy beside many of their compounds, so this crystal's energy above the hull may be too high."], "caution": "The crystal's structure or ground state is in some doubt; see the notes after the results.", "structure": {"cell": {"a": 4.558, "c": 7.973}, "sites": [["Na", "1a", 0, 0, 0], ["Na", "4i", 0, 0.5, 0.2479], ["Co", "1b", 0, 0, 0.5], ["O", "2g", 0, 0, 0.2815], ["S", "1c", 0.5, 0.5, 0]], "relaxed_in": "r²SCAN", "starting_structure": "a measured one from the Crystallography Open Database"}, "values": {"mean_charges_e": {"Na": 0.84, "Co": 0.28, "O": -1.41, "S": -1.67}, "mean_basin_volumes_Å3": {"Na": 9.8, "Co": 35.2, "O": 18.1, "S": 45.3}}, "ground_state": {"method": "r²SCAN", "program": "our DFT code", "energy_above_hull_meV_per_atom": 6, "magnetic_order": "antiferromagnetic"}, "notes_on_the_results": {"notes": ["The remaining notes are on the crystal's structure and ground state.", "Without a U, the gap in r²SCAN of a compound with moments on an open d shell can be several times too narrow."]}, "run_times": {"this_property": ["Our DFT code, r²SCAN single point with Bader charges (18 atoms, 128 k-points, spin-polarised): 13 s on 16 vCPUs (AMD EPYC)."]}}